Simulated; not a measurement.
{"formula": "La2MgTiO6", "space_group": "P2_1/c", "property": "relaxed structure and ground state", "method": {"name": "rVV10", "program": "VASP 6.6.1", "in_general": "The crystal is relaxed with density functional theory in VASP, a plane-wave PAW code, using rVV10, a nonlocal van der Waals functional, with spin. DFT starts from a learned potential's guess (PET-MAD or PET-OMat) where that lies near the starting structure, and from the starting structure too where the guess goes far. A few collinear magnetic orders are tried wherever a moment survives, and the relaxation keeps the starting symmetry unless such an order lowers it. All this is at 0 K, for perfectly ordered crystals, without zero-point energy, spin–orbit coupling or a Hubbard U. VASP gives the energies, forces and stresses, and our own optimiser moves the atoms and the cell, with the stress corrected for the finite cutoff."}, "values": {"volume_Å3_per_atom": 12.59, "density_g_per_cm3": 5.88, "formation_energy_eV_per_atom": -3.495, "band_gap_eV": 3.14, "least_direct_gap_eV": 3.14, "magnetic_order": "none"}, "structure": {"cell": {"a": 5.61, "b": 5.653, "c": 9.716, "beta": 125.19}, "sites": [["La", "4e", 0.2563, 0.035, 0.7495], ["Mg", "2a", 0, 0, 0], ["Ti", "2d", 0.5, 0, 0.5], ["O", "4e", 0.1784, 0.0185, 0.2567], ["O", "4e", 0.261, 0.7063, 0.0406], ["O", "4e", 0.3369, 0.2188, 0.0424]], "relaxed_in": "rVV10", "starting_structure": "a measured one from the Crystallography Open Database", "before_relaxation": {"space_group": "P2_1/c", "cell": {"a": 5.547, "b": 5.562, "c": 9.603, "beta": 125.24}, "sites": [["La", "4e", 0.2562, 0.0296, 0.7504], ["Mg", "2a", 0, 0, 0], ["Ti", "2d", 0.5, 0, 0.5], ["O", "4e", 0.1819, 0.0136, 0.2556], ["O", "4e", 0.2623, 0.7013, 0.0328], ["O", "4e", 0.3345, 0.2379, 0.0552]]}}, "measured": ["Measured at an unlisted temperature: a = 5.547 Å, b = 5.562 Å, c = 9.603 Å and β = 125.24° (Lee et al., Journal of Materials Science. Letters 19, 131, 2000; COD 1521493). The relaxed volume is 4.1% larger. In the measured cell, the relaxed fractional coordinates put every atom within 0.17 Å of its measured place."], "notes_on_the_results": {"notes": ["Relaxed La₂MgTiO₆: space group P2_1/c, 20 atoms in the primitive cell, 12.59 Å³ per atom, 5.88 g/cm³", "Neighbours: La has 10 O (8 at 2.42 to 2.81 and 2 at 3.17 to 3.22 Å) [2 more O at 3.37 to 3.38 Å]. Mg has 6 O at 2.09 Å [MgO₆ octahedron]. Ti has 6 O (4 at 1.98 and 2 at 1.99 Å) [TiO₆ octahedron]. O1 has 1 Ti at 1.98 Å, 1 Mg at 2.09 Å and 4 La (2 at 2.42 to 2.57 and 2 at 3.17 to 3.22 Å). O2 has 1 Ti at 1.98 Å, 1 Mg at 2.09 Å and 3 La (1 at 2.46, 1 at 2.70 and 1 at 2.81 Å). O3 has 1 Ti at 1.99 Å, 1 Mg at 2.09 Å and 3 La (1 at 2.46, 1 at 2.69 and 1 at 2.81 Å). The shortest La–Mg distance is 3.29 Å, La–Ti 3.30 Å, La–La 3.93 Å and Mg–Ti 3.97 Å.", "Formation energy: −3.495 eV per atom, from double hcp La (space group P6_3/mmc), hcp Mg (space group P6_3/mmc), hcp Ti (space group P6_3/mmc) and O₂ molecules.", "Magnetism: no moments survive from a start with parallel spins.", "Band gap (rVV10): 3.14 eV, direct, at Γ."]}, "run_times": {"this_calculation": ["VASP, rVV10 single point, 2 runs (20 atoms): 2.3 min (24 k-points, spin-polarised, light settings) and 4.2 min (90 k-points) on 32 vCPUs (AMD EPYC).", "The learned potential PET-OMat, finite-difference Hessian to precondition DFT's relaxation (20 atoms): 12 s on 4 vCPUs (AMD EPYC).", "VASP, rVV10 relaxation (20 atoms, 24 k-points, 5 steps): 6.0 min on 32 vCPUs (Intel Xeon).", "VASP, rVV10 single point with band energies (20 atoms, 36 k-points, bands at 106 k-points): 13 min on 32 vCPUs (Intel Xeon).", "Together these used 13 vCPU-hours."]}}